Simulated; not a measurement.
{"formula": "Hf3Pd4Zn4", "space_group": "Immm", "property": "orbital make-up of the electronic states", "method": {"name": "r²SCAN, with Löwdin's projections of the states", "program": "our DFT code", "known_error": "In our tests on 61 crystals, our DFT code and VASP agreed within 0.05 eV on a centre and 1 point on a share nine times in ten, but another choice of orbitals often changes a share by 10 to 60% of itself, and typically moves a centre by 0.1 eV, or by 0.3 for an early metal's d and 0.7 for a metal's p."}, "notes": ["Our DFT code projects the states on free atoms' orbitals, made orthogonal by Löwdin's method, and our own script averages over energy, so counts and shares are approximate.", "A shell's centre is the mean energy of the middle 80% of its filled states, over all its element's atoms, and its marks are the means around their 10% and 90% points. Its count includes its share of the bonds, so a formally empty shell has one too.", "In our tests against measurement (in arXiv:1505.05245 and arXiv:2007.11150), r²SCAN put the d states of Zn and Cd 1.6 to 3.2 eV too high.", "Energies are from the Fermi level, and states are counted down to −12 eV, or −17 for Hf 5d and Zn 3d. A shell may have gaps between its marks, so its centre is a mean and needn't be a level. Weight in a distant band can pull a mark far out, and the centre too.", "Densities of states are of both spins, and are converged to about 5%, except beside narrow peaks and in dips. Those at the Fermi level are averaged over about 0.1 eV, so beside a steep edge they take in its tail.", "The rest of the states lies in shells that aren't named, such as most elements' outer s, or in no orbital, as between the atoms. Most metals' empty p shells aren't projected on, so their neighbours' counts and shares take in part of that weight.", "These states are calculated without spin–orbit coupling, which would split Hf 5d."], "values": {"filled_shells": {"Hf 5d": {"electrons_per_atom": 3.2, "centre_eV": -2.29, "lower_mark_eV": -5.5, "upper_mark_eV": -0.3}, "Pd 4d": {"electrons_per_atom": 9.3, "centre_eV": -3.54, "lower_mark_eV": -5.0, "upper_mark_eV": -2.1}, "Zn 3d": {"electrons_per_atom": 10.0, "centre_eV": -7.46, "lower_mark_eV": -7.8, "upper_mark_eV": -6.9}}, "states_at_the_fermi_level_per_eV_per_atom": 0.59, "mean_states_per_eV_per_atom_in_ranges_from_the_fermi_level": {"−1.5 to 0 eV": 0.53, "−0.3 to 0 eV": 0.6, "0 to 0.3 eV": 0.56, "0 to 1.5 eV": 0.48}, "shares_at_the_fermi_level_percent": {"Hf 5d": 54, "Pd 4d": 16, "Zn 3d": 1, "the rest": 28}, "states_at_the_fermi_level_per_eV_per_atom_of_its_element": {"Hf 5d": 1.19, "Pd 4d": 0.27, "Zn 3d": 0.011}}, "structure": {"cell": {"a": 2.892, "b": 4.363, "c": 28.153}, "sites": [["Hf", "2a", 0, 0, 0], ["Hf", "4j", 0.5, 0, 0.36], ["Pd", "4i", 0, 0, 0.4515], ["Pd", "4j", 0.5, 0, 0.1839], ["Zn", "4i", 0, 0, 0.2636], ["Zn", "4j", 0.5, 0, 0.0929]], "relaxed_in": "r²SCAN", "starting_structure": "a calculated one from the Alexandria database"}, "ground_state": {"method": "r²SCAN", "program": "our DFT code", "energy_above_hull_meV_per_atom": 94, "magnetic_order": "none"}, "notes_on_the_results": {"notes": ["Within 1.5 eV of the Fermi level the density of states, per eV and atom and averaged over about 0.1 eV, is highest (0.69) at −0.40 eV. Within 1.5 eV of the Fermi level it is lowest (0.31) at +1.45 eV."]}, "run_times": {"this_property": ["Our DFT code, r²SCAN single point with density of states (11 atoms, 12×12×12 k-mesh, 23×23×23 k-mesh for the density of states): 6.4 min on 16 vCPUs (Intel Xeon)."]}}